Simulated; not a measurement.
{"formula": "La2CoIrO6", "space_group": "P2_1/c", "property": "surface energy and work function", "of": {"face": "(0 1 0)", "termination": "2 O, with La at 0.86 Å beneath it as cut"}, "method": {"name": "r²SCAN on a slab", "program": "The DFT code (and the DFT code for the ground state's spin–orbit coupling)", "known_error": "In our r²SCAN tests on four faces of Fe and Ni, work functions were 0.25 to 1.0 eV too low, and Fe's mean surface energy matched measurement; other magnets' are untested."}, "notes": ["The slab was started in the crystal's magnetic order, and no other was tried at the face.", "The surface stress is rough: in our test on one face of a metal, it went from 0.8 to 1.9 N/m with the mesh and the thickness.", "The moments are sizes, for each element's outermost atoms, however deep those lie. Each is within a sphere whose radius is about 0.4 of its atom's shortest bond, so a change in that bond at the face changes the value by that alone.", "The cut breaks 14.0 La–O (2.51 to 2.68 Å), 4.7 Co–O (2.09 Å) and 4.7 Ir–O (2.05 Å) bonds per nm², for the two new faces together.", "The slab's atoms weren't shaken in DFT, so any distortion that orders the orbitals at the face may have been missed. In our tests with a U on six faces whose ions have a choice of orbitals, shaking lowered two surface energies, by 12 and 23%.", "The slab is bare and stoichiometric. A learned potential (PET-OMat) chose its cut and starting positions, from which r²SCAN relaxed it. A reconstruction may have been missed, and no other thickness was tried.", "The values leave out spin–orbit coupling.", "The remaining notes are on the crystal's structure and ground state.", "The ground state's two gaps alone don't show whether spin–orbit coupling has inverted the bands.", "Without a U, r²SCAN can turn an insulating oxide or halide with moments into a metal.", "The magnetic orders were compared without spin–orbit coupling, which is strong on Ir, and can change which is lowest.", "r²SCAN can give a metal moments that are too large, or that the real one lacks, and can choose the wrong order."], "caution": "Some of these results are doubtful; see the notes after them.", "structure": {"cell": {"a": 5.496, "b": 5.803, "c": 9.506, "beta": 124.78}, "sites": [["La", "4e", 0.2328, 0.055, 0.7484], ["Co", "2a", 0, 0, 0], ["Ir", "2d", 0.5, 0, 0.5], ["O", "4e", 0.1584, 0.203, 0.4543], ["O", "4e", 0.265, 0.7043, 0.4588], ["O", "4e", 0.33, 0.0216, 0.2494]], "relaxed_in": "r²SCAN", "starting_structure": "a calculated one from the Materials Project", "slab": {"atoms": 40, "thickness_A": 11.6, "surface_cell": {"a": 5.5, "b": 7.81, "gamma": 90.5}}}, "values": {"surface_energy_J_per_m2": 1.38, "work_function_eV": 4.4, "tensile_surface_stress_averaged_over_directions_N_per_m": 1.1, "outer_atoms_move_out_from_slab_middle_A": {"O": {"least": -0.28, "greatest": -0.16}}, "moment_within_spheres_of_topmost_atoms_μB": {"Co": 2.54, "Ir": 0.37}, "their_moment_within_spheres_in_the_crystal_μB": {"Co": 2.61, "Ir": 0.43}}, "ground_state": {"method": "r²SCAN", "program": "The DFT code, and the DFT code for spin–orbit coupling, in r²SCAN's locally collinear form", "energy_above_hull_meV_per_atom": 27, "magnetic_order": "ferromagnetic"}, "notes_on_the_results": {"notes": ["In r²SCAN+U (U = 2.3 eV on Co) the crystal has a gap of 0.20 eV. Here it's relaxed and cut without the U, which our slabs keep only for closed shells, or for magnets with a clear gap. The slab's d or f electrons may still have settled in other orbitals than the crystal's, which isn't checked directly.", "Another cut of this face gives 1.42 J/m².", "The remaining notes are on the crystal's structure and ground state.", "The run with the coupling has a gap of 0.16 eV, and the ground state has none without it, where one under 0.05 eV counts as none. With the coupling, single spins ended up to 41° from their starting order and axis, so its changes include that.", "With spin–orbit coupling, Ir's spin density can point many ways within each atom, and r²SCAN has no unique form for that. The run with it takes the locally collinear form, which follows the spin's direction at each point. The gap and Ir's spin can depend strongly on that choice, and on the code. The projected form, which is the DFT code's default and takes only the spin along one axis, tends to give narrower gaps, and the multicollinear form wider ones. None is known to be the most accurate."]}, "run_times": {"this_property": ["The learned potential PET-OMat, first guess at the structure, which DFT may not use (20 atoms): 9 s on 4 vCPUs (AMD EPYC).", "The learned potential PET-OMat, screening and relaxations of candidate slabs, 4 runs (at most 96 atoms): from 1.7 min (1 face) to 9.7 min (14 faces) on 16 vCPUs, summing to 15 min.", "r²SCAN relaxation in a fixed cell (80 atoms, 20 k-points, spin-polarised, cell with vacuum, 7 steps): 20 s on one H100 GPU.", "r²SCAN relaxation in a fixed cell, 4 runs (spin-polarised, cell with vacuum): from 7.0 min (40 atoms, 49 k-points, 7 steps) to 11 min (40 atoms, 35 k-points, 7 steps) on 16 vCPUs, summing to 35 min.", "r²SCAN single point, 7 runs (spin-polarised): from 2.1 min (20 atoms, 840 k-points) to 9.5 min (80 atoms, 35 k-points, cell with vacuum) on 16 vCPUs, summing to 37 min.", "r²SCAN single point (20 atoms, 840 k-points, spin-polarised): 6 s on one H100 GPU.", "r²SCAN single point with band energies (40 atoms, 70 k-points, bands at 29 k-points, spin-polarised, cell with vacuum): 11 min on 16 vCPUs (AMD EPYC).", "Together these used 26 vCPU-hours and 26 s of an H100.", "These runs were for 5 cuts of its faces together."]}}